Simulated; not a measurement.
{"formula": "LiVH4P4O14", "space_group": "P-1", "property": "band gap", "method": {"name": "HSE06, without phonons or spin–orbit coupling", "program": "dft", "known_error": "In our tests on seven magnetic oxides of Ti or V, HSE06's gap was 0.9 to 2.2 eV wider than the measured one."}, "notes": ["Whether the gap is direct is judged in the zone of the magnetic cell, which is twice as large as the crystal's primitive cell and folds its bands.", "Excitations within a partly filled d shell can absorb light far below this gap.", "The remaining notes are on the crystal's structure and ground state.", "r²SCAN+U+rVV10 can choose the wrong magnetic order, or give one to a crystal that really has none."], "caution": "The crystal's structure or ground state is in some doubt; see the notes after the results.", "values": {"band_gap_eV": 3.6, "gap_type": "indirect, but nearly direct", "least_direct_gap_eV": 3.62, "sizes_of_the_largest_moments_within_atomic_spheres_μB": {"V": 1.54}}, "structure": {"cell": {"a": 5.303, "b": 6.994, "c": 7.504, "alpha": 87.26, "beta": 80.33, "gamma": 65.51}, "sites": [["Li", "1a", 0, 0, 0], ["V", "1c", 0, 0.5, 0], ["H", "2i", 0.0415, 0.8189, 0.445], ["H", "2i", 0.3334, 0.0585, 0.6735], ["P", "2i", 0.3332, 0.2468, 0.3174], ["P", "2i", 0.3647, 0.6577, 0.226], ["O", "2i", 0.1246, 0.2922, 0.1891], ["O", "2i", 0.1692, 0.695, 0.0887], ["O", "2i", 0.2254, 0.2159, 0.5085], ["O", "2i", 0.2249, 0.8233, 0.3827], ["O", "2i", 0.3585, 0.3365, 0.848], ["O", "2i", 0.4254, 0.4366, 0.3155], ["O", "2i", 0.3818, 0.9395, 0.7597]], "relaxed_in": "r²SCAN+U+rVV10 (U = 1 eV on V)", "starting_structure": "a calculated one from the Materials Project"}, "ground_state": {"method": "r²SCAN+U+rVV10", "program": "dft", "energy_above_hull_meV_per_atom": 13, "band_gap_eV": 1.94, "magnetic_order": "antiferromagnetic"}, "notes_on_the_results": {"notes": ["The remaining notes are on the crystal's structure and ground state.", "The crystal's relaxation moved far from the starting structure."]}, "run_times": {"this_property": ["HSE06 single point with band energies (48 atoms, 18 k-points, bands at 6 k-points, spin-polarised): 55 s on 16 vCPUs (AMD EPYC)."]}}